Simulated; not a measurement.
{"formula": "ScNb3C4", "space_group": "Cmmm", "property": "orbital make-up of the electronic states", "method": {"name": "r²SCAN, with Löwdin's projections of the states", "program": "our DFT code", "known_error": "In our tests on 61 crystals, our DFT code and VASP agreed within 0.05 eV on a centre and 1 point on a share nine times in ten, but another choice of orbitals often changes a share by 10 to 60% of itself, and typically moves a centre by 0.1 eV, or by 0.3 for an early metal's d and 0.7 for a metal's p."}, "notes": ["Our DFT code projects the states on free atoms' orbitals, made orthogonal by Löwdin's method, and our own script averages over energy, so counts and shares are approximate.", "A shell's centre is the mean energy of the middle 80% of its filled states, over all its element's atoms, and its marks are the means around their 10% and 90% points. Its count includes its share of the bonds, so a formally empty shell has one too.", "Energies are from the Fermi level, and states are counted down to −17 eV. A shell may have gaps between its marks, so its centre is a mean and needn't be a level. Weight in a distant band can pull a mark far out, and the centre too.", "Densities of states are of both spins, and are converged to about 5%, except beside narrow peaks and in dips. Those at the Fermi level are averaged over about 0.1 eV, so beside a steep edge they take in its tail.", "The rest of the states lies in shells that aren't named, such as most elements' outer s, or in no orbital, as between the atoms. Most metals' empty p shells aren't projected on, so their neighbours' counts and shares take in part of that weight.", "The d shell of Sc is wide enough to take in part of the neighbours' states, so its weight in the filled states and at the Fermi level can be too high."], "values": {"filled_shells": {"Sc 3d": {"electrons_per_atom": 1.9, "centre_eV": null, "lower_mark_eV": null, "upper_mark_eV": -1.4}, "Nb 4d": {"electrons_per_atom": 3.8, "centre_eV": null, "lower_mark_eV": null, "upper_mark_eV": -1.4}, "C 2p": {"electrons_per_atom": 3.3, "centre_eV": -3.81, "lower_mark_eV": -5.6, "upper_mark_eV": -1.6}}, "states_at_the_fermi_level_per_eV_per_atom": 0.29, "mean_states_per_eV_per_atom_in_ranges_from_the_fermi_level": {"−1.5 to 0 eV": 0.2, "−0.3 to 0 eV": 0.3, "0 to 0.3 eV": 0.3, "0 to 1.5 eV": 0.35}, "shares_at_the_fermi_level_percent": {"Nb 4d": 60, "C 2p": 28, "Sc 3d": 8, "the rest": 4}, "states_at_the_fermi_level_per_eV_per_atom_of_its_element": {"Sc 3d": 0.18, "Nb 4d": 0.47, "C 2p": 0.16}}, "structure": {"cell": {"a": 6.392, "b": 9, "c": 3.182}, "sites": [["Sc", "2a", 0, 0, 0], ["Nb", "2b", 0.5, 0, 0], ["Nb", "4f", 0.25, 0.25, 0.5], ["C", "4h", 0.2578, 0, 0.5], ["C", "4i", 0, 0.2527, 0]], "relaxed_in": "r²SCAN", "starting_structure": "a calculated one from the Alexandria database"}, "ground_state": {"method": "r²SCAN", "program": "our DFT code", "energy_above_hull_meV_per_atom": 0, "magnetic_order": "none"}, "notes_on_the_results": {"notes": ["Part of Sc 3d lies far down, among the s bands, which pull its lower mark down to −9.8 eV, and can pull its centre too, which comes out at −3.69 eV, so neither is given as a value.", "Part of Nb 4d lies far down, among the s bands, which pull its lower mark down to −10.0 eV, and can pull its centre too, which comes out at −4.42 eV, so neither is given as a value.", "Within 1.5 eV of the Fermi level the density of states, per eV and atom and averaged over about 0.1 eV, is highest (0.46) at the upper end of that range. Within 1.5 eV of the Fermi level it is lowest (0.13) at −1.30 eV."]}, "run_times": {"this_property": ["Our DFT code, r²SCAN single point with density of states (8 atoms, 539 k-points, 3,549-point k-mesh for the density of states): 8 s on 16 vCPUs (AMD EPYC)."]}}